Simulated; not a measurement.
{"material": "an amorphous solid of 10.0% As, 30.0% Cu, 6.0% Se, 54.0% Te by atoms", "nominal_atomic_percent": {"As": 10.0, "Cu": 30.0, "Se": 6.0, "Te": 54.0}, "how_its_cells_were_made": "The learned potential PET-MAD-S 1.6 cooled 6 melts of about 100 atoms (starting temperature 900 to 1000 K) at 6.7 to 7.8 K/ps, under 1 GPa and with its pressure corrected to DFT's, to 45% of their starting temperature, and then to 300 K in a few ps. VASP, in r²SCAN+rVV10 without spin, then relaxed each glass's atoms and volume at 0 K. The melts were cooled under a load, which was chosen to bring six trial glasses near their measured densities. So fast a quench leaves more disorder than a real glass has, and the composition may really crystallise or unmix.", "cell": "Number 5 of 5. One cell's values scatter about the glass's.", "atoms_in_the_cell": {"As": 10, "Cu": 30, "Se": 6, "Te": 54}, "structure": {"method": "A learned potential's quench, last relaxed in r²SCAN+rVV10 by our DFT code.", "cubic_cell_side_angstrom": 13.778, "positions_angstrom": {"As": [[0.83, 6.38, 5.77], [4.47, 0.98, 11.88], [2.8, 0.73, 7.98], [9.46, 11.21, 6.77], [3.6, 10.3, 1.08], [8.87, 12.44, 12.1], [6.84, 7.23, 6.97], [0.94, 7.7, 3.63], [1.2, 6.02, 11.61], [3.52, 7.02, 11.0]], "Cu": [[11.43, 5.28, 3.67], [8.91, 2.86, 4.88], [6.76, 5.19, 8.29], [9.33, 13.61, 8.1], [9.1, 8.0, 8.91], [13.36, 13.78, 8.61], [6.46, 2.45, 13.04], [9.69, 9.72, 4.81], [2.88, 13.02, 2.74], [1.27, 7.06, 8.02], [8.89, 0.18, 4.45], [9.83, 4.55, 11.13], [11.44, 12.68, 7.02], [11.32, 6.94, 8.03], [6.81, 3.65, 3.6], [4.2, 0.6, 4.37], [7.94, 10.1, 1.55], [4.84, 4.59, 13.62], [3.54, 8.88, 7.89], [7.58, 3.61, 10.92], [8.0, 1.71, 6.92], [11.23, 8.92, 2.55], [11.03, 1.39, 3.57], [0.07, 11.77, 1.29], [5.22, 12.34, 12.13], [5.0, 5.24, 2.48], [11.89, 5.25, 9.94], [5.64, 6.34, 11.84], [1.67, 0.05, 4.95], [4.82, 4.69, 5.02]], "Se": [[10.54, 13.38, 13.58], [1.75, 12.91, 9.46], [3.53, 6.64, 8.61], [1.87, 10.88, 2.64], [5.27, 13.23, 2.57], [8.96, 8.35, 2.86]], "Te": [[5.98, 9.89, 11.78], [8.19, 10.37, 9.03], [8.65, 6.0, 0.47], [0.54, 4.94, 9.33], [2.44, 5.68, 2.5], [2.78, 7.92, 0.32], [2.78, 11.76, 12.71], [7.47, 12.89, 6.31], [10.63, 3.25, 9.02], [5.35, 2.82, 1.63], [7.83, 1.43, 9.55], [8.91, 5.3, 3.26], [13.23, 8.89, 7.99], [2.33, 3.92, 12.95], [1.92, 1.4, 10.96], [8.64, 9.92, 12.94], [12.98, 2.85, 0.14], [8.88, 3.35, 13.2], [12.24, 5.34, 6.09], [2.15, 1.72, 3.06], [6.28, 10.95, 3.25], [12.36, 1.42, 10.59], [13.55, 8.94, 10.82], [5.94, 9.77, 7.26], [5.6, 6.96, 0.56], [5.75, 2.25, 5.56], [12.69, 3.18, 2.91], [11.29, 12.71, 9.58], [5.81, 6.95, 4.42], [13.28, 12.07, 5.34], [8.73, 4.34, 6.95], [7.74, 6.24, 10.4], [3.71, 8.73, 5.23], [9.39, 7.64, 6.36], [5.0, 3.79, 11.17], [12.01, 5.13, 12.6], [12.56, 9.58, 0.5], [12.76, 6.8, 2.08], [8.7, 1.88, 2.58], [1.77, 10.59, 7.13], [3.68, 12.65, 6.21], [9.3, 11.72, 3.14], [11.03, 7.57, 10.61], [5.43, 13.61, 9.71], [10.66, 1.25, 6.11], [7.02, 13.59, 13.54], [12.12, 12.94, 2.93], [12.43, 9.35, 4.79], [12.65, 12.15, 12.78], [2.21, 4.26, 4.96], [0.48, 1.47, 6.73], [4.62, 4.05, 7.59], [1.52, 0.13, 0.65], [3.08, 9.56, 10.49]]}}, "density": {"method": "The volume that VASP's r²SCAN+rVV10 gave after the learned potential's quench.", "known_error": "It was about 4% under the measured density in 32 chalcogenide glasses and films.", "g_per_cm3": 6.36}, "thermal_conductivity": {"method": "Calculated by the harmonic theory of Allen and Feldman, in r²SCAN+rVV10 without spin, by our plane-wave PAW DFT code. That relaxed the cell's atoms again at its volume, to 0.003 eV/Å, and found its force constants by perturbation theory, at 420 eV and Γ. They were interpolated to 4×4×4 wavevectors. The long-ranged forces of the Born charges are left out in this cell, where the filled and empty levels at that k-point, which may be a defect's, lie within 0.5 eV, and the levels there are smeared by 0.05 eV. A mode's diffusivity sums its couplings to the others by the heat flux, and we gave that sum's delta function a Gaussian's standard deviation of 0.34 meV, which is four spacings of the lower half of the modes. The modes have Bose–Einstein statistics, and the structure is frozen at every temperature. Anharmonicity, the long free paths of sound waves, any electrons' heat and a film's interfaces are left out.", "known_error": "It usually reads low, and it failed its check on changes. For about 35 chalcogenide glasses and films at room temperature, it gave a median of about 0.75 of the measured value, and 0.6 to 1.15 for eight in ten. Most bulk selenides read about 0.7, as did Ge₂Sb₂Te₅, the best-measured film, while one laboratory's films and two Te-rich glasses mostly read high. It followed the changes among bulk Ge–Ga–Se glasses, but among like tellurides it did worse than assuming none. Other temperatures are unchecked, and many such glasses soften or crystallise below 600 K.", "at_300_k_w_per_m_k": 0.202, "along_x_y_and_z_at_300_k_w_per_m_k": [0.211, 0.187, 0.208], "by_temperature_w_per_m_k": {"100 K": 0.187, "150 K": 0.196, "200 K": 0.199, "250 K": 0.201, "300 K": 0.202, "400 K": 0.203, "500 K": 0.203, "600 K": 0.203}}, "notes_on_the_results": {"remarks": ["One melt gave no relaxation. The run was lost."]}, "run_times": ["r²SCAN+rVV10 relaxation, perturbation theory and Allen–Feldman sums in our DFT code (100 atoms): 3,624 s on 16 vCPUs (AMD EPYC)."]}